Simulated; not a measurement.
{"formula": "Tb", "space_group": "Im-3m", "property": "orbital make-up of the electronic states", "method": {"name": "r²SCAN, with Löwdin's projections of the states", "program": "our DFT code", "known_error": "In our tests on 61 crystals, our DFT code and VASP agreed within 0.05 eV on a centre and 1 point on a share nine times in ten, but another choice of orbitals often changes a share by 10 to 60% of itself, and typically moves a centre by 0.1 eV, or by 0.3 for an early metal's d and 0.7 for a metal's p."}, "notes": ["Our DFT code projects the states on free atoms' orbitals, made orthogonal by Löwdin's method, and our own script averages over energy, so counts and shares are approximate.", "A shell's centre is the mean energy of the middle 80% of its filled states, over all its element's atoms, and its marks are the means around their 10% and 90% points. Its count includes its share of the bonds, so a formally empty shell has one too.", "Energies are from the Fermi level, and states are counted down to −17 eV. A shell may have gaps between its marks, so its centre is a mean and needn't be a level. Weight in a distant band can pull a mark far out, and the centre too.", "Densities of states are of both spins, and are converged to about 5%, except beside narrow peaks and in dips. Those at the Fermi level are averaged over about 0.1 eV, so beside a steep edge they take in its tail.", "The rest of the states lies in shells that aren't named, such as most elements' outer s, or in no orbital, as between the atoms. Most metals' empty p shells aren't projected on, so their neighbours' counts and shares take in part of that weight.", "The d shell of Tb is wide enough to take in part of the neighbours' states, so its weight in the filled states and at the Fermi level can be too high.", "The remaining notes are on the crystal's structure and ground state.", "Tb is calculated as trivalent, with its 4f electrons held in the core, so their moment and levels are left out. Its PAW file is pslibrary's, regenerated with an added f projector that was set by agreement with VASP."], "caution": "The crystal's structure or ground state is in some doubt; see the notes after the results.", "values": {"filled_shells": {"Tb 5d": {"electrons_per_atom": 2.1, "centre_eV": -1.06, "lower_mark_eV": -2.2, "upper_mark_eV": -0.1}}, "states_at_the_fermi_level_per_eV_per_atom": 2.19, "mean_states_per_eV_per_atom_in_ranges_from_the_fermi_level": {"−1.5 to 0 eV": 1.07, "−0.3 to 0 eV": 1.9, "0 to 0.3 eV": 2.46, "0 to 1.5 eV": 1.73}, "shares_at_the_fermi_level_percent": {"Tb 5d": 92, "the rest": 8}, "states_at_the_fermi_level_per_eV_per_atom_of_its_element": {"Tb 5d": 2.03}}, "structure": {"cell": {"a": 4.019}, "sites": [["Tb", "2a", 0, 0, 0]], "relaxed_in": "r²SCAN", "starting_structure": "a calculated one from the Materials Project"}, "ground_state": {"method": "r²SCAN", "program": "our DFT code", "energy_above_hull_meV_per_atom": 123, "magnetic_order_without_4f_moments": "none"}, "notes_on_the_results": {"notes": ["Within 1.5 eV of the Fermi level the density of states, per eV and atom and averaged over about 0.1 eV, is highest (2.53) at +0.20 eV. It stays above half of that from −0.28 to +0.97 eV. Within 1.5 eV of the Fermi level it is lowest (0.56) at −0.60 eV.", "The remaining notes are on the crystal's structure and ground state.", "The crystal lies 123 meV per atom above another structure of this formula, one from the Materials Project in space group P6_3/mmc."]}, "run_times": {"this_property": ["Our DFT code, r²SCAN single point with density of states (1 atom, 12×12×12 k-mesh, 23×23×23 k-mesh for the density of states): 7 s on 4 vCPUs (Intel Xeon)."]}}